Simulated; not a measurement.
{"material": "amorphous La₁O₀.₉₁N₀.₃₉ on GaN", "family": "amorphous insulators on GaN and silicon carbide", "design": {"channel": "GaN", "host": "La", "guest": null, "share": 0.3, "nitrogen": 0.3}, "what": "one cell of amorphous La₁O₀.₉₁N₀.₃₉", "formula": "La40N16O36", "method": "Quenched from the melt with the learned potential PET-MAD, which also gave the vibrations, and relaxed with its cell in r²SCAN (our DFT code). The gap with vibrations is from one snapshot, so its difference from the gap at rest is noisy. A gap is at Γ. It passes over one filled level for every 20 anions, and up to as many empty ones that are spread over fewer than ten atoms. The optical permittivity is from r²SCAN in VASP.", "check_against_measurements": {"summary": "Barriers for holes were compared with 18 photoemission values from three groups, mostly of simple oxides on GaN. A change of insulator within one group's values was 0.63 eV off, against 1.03 eV for predicting no change, but among the metal oxides alone it was hardly better than predicting no change. Barriers for electrons failed the same check (1.6 eV off, no better than no change), and oxynitrides, the interface's own dipole and the other properties are unchecked.", "properties": {"barrier for holes": {"bar": "missed, with an error in a change of 0.63 eV, where 0.5 was allowed and predicting no change gives 1.03", "least_change_taken_as_resolved": "0.65 eV"}}, "failed": {"barrier for electrons": "an error in a change of 1.63 eV, against a bar of 0.50 and 1.60 for predicting no change"}}, "known_limit": "Against 12 measured cases on GaN and SiC, ten of this method's conduction edges were within about 0.8 eV, as often high as low. MgO's was about 3 eV too low, and that of an oxide of Al and Ti 1.5 eV too high. So a change in the barrier for electrons between insulators was no better than predicting none.", "caveats": ["By our own rule, a cell is partly crystallised if its cations' strongest Bragg peak is over half a perfect crystal's. Glassy ones have 0.15 to 0.4 of it, and some lie between.", "The hybrid's gaps of these glasses can miss those of real films by about 2 eV either way. Silica's is 9.9 eV against a measured 8.9 (Afanas'ev and Stesmans, 2000), and MgO's barriers on GaN are 2.3 eV for holes and 0.1 for electrons, against a measured 1.2 and 2.8 (Supardan and colleagues, 2019)."], "quench_ps": 13.8, "partly_crystallised": false, "density_g_cm3": 5.843, "optical_permittivity_zz": 5.153, "gap_ev": {"r2scan": 1.971, "hse06": 2.678, "dielectric_dependent_pbe0": 3.007, "dielectric_dependent_pbe0_with_vibrations": 2.852}, "cations": {"La": {"anions_around": 5.25, "median_bond_angstrom": 2.438}}, "largest_force_left_ev_angstrom": 0.023, "structure_from_learned_potential": {"lattice_angstrom": [[12.118, 0.0, 0.0], [0.0, 12.118, 0.0], [0.0, 0.0, 12.118]], "sites_fractional": [["N", 0.2445, 0.2986, 0.271], ["La", 0.7485, 0.5788, 0.9177], ["O", 0.9547, 0.9581, 0.9856], ["O", 0.8047, 0.2472, 0.6102], ["O", 0.4937, 0.1368, 0.8674], ["O", 0.9632, 0.2144, 0.9654], ["O", 0.6609, 0.0169, 0.1773], ["La", 0.8163, 0.6115, 0.2473], ["La", 0.7419, 0.9258, 0.3463], ["La", 0.1218, 0.9856, 0.09], ["N", 0.0788, 0.8064, 0.1578], ["N", 0.829, 0.422, 0.8258], ["La", 0.5259, 0.6808, 0.8031], ["La", 0.8662, 0.3057, 0.3518], ["La", 0.7429, 0.4457, 0.6422], ["N", 0.3537, 0.9787, 0.7236], ["O", 0.2668, 0.3282, 0.7975], ["La", 0.9715, 0.91, 0.8007], ["O", 0.1023, 0.8464, 0.6765], ["La", 0.4298, 0.4667, 0.6316], ["La", 0.2699, 0.4951, 0.9019], ["O", 0.7748, 0.1145, 0.4044], ["O", 0.2364, 0.8685, 0.9784], ["N", 0.6083, 0.6134, 0.2475], ["O", 0.4339, 0.1504, 0.242], ["La", 0.5931, 0.3034, 0.9021], ["N", 0.5153, 0.3153, 0.0785], ["O", 0.066, 0.9998, 0.4556], ["La", 0.6485, 0.9992, 0.8177], ["O", 0.2577, 0.1056, 0.9985], ["La", 0.3884, 0.6867, 0.3738], ["La", 0.8692, 0.2186, 0.7952], ["La", 0.3347, 0.2455, 0.1068], ["N", 0.7814, 0.7994, 0.1827], ["O", 0.3755, 0.073, 0.4884], ["N", 0.3616, 0.6041, 0.7535], ["La", 0.6167, 0.2066, 0.2081], ["O", 0.9946, 0.104, 0.1971], ["La", 0.1278, 0.3162, 0.6168], ["O", 0.3135, 0.5442, 0.0894], ["O", 0.556, 0.8863, 0.3949], ["La", 0.3955, 0.982, 0.3145], ["O", 0.8025, 0.2721, 0.1632], ["N", 0.4098, 0.4992, 0.4364], ["La", 0.9132, 0.0714, 0.5516], ["O", 0.5746, 0.066, 0.6486], ["La", 0.9749, 0.5727, 0.7888], ["O", 0.1482, 0.3758, 0.0273], ["O", 0.1036, 0.522, 0.631], ["O", 0.4057, 0.8056, 0.2046], ["O", 0.6111, 0.8373, 0.7076], ["La", 0.9439, 0.3864, 0.0717], ["La", 0.2033, 0.9867, 0.5979], ["N", 0.0635, 0.1528, 0.7144], ["O", 0.9464, 0.699, 0.3801], ["O", 0.8295, 0.0214, 0.7379], ["N", 0.7993, 0.4634, 0.4387], ["La", 0.6083, 0.5082, 0.4099], ["La", 0.4062, 0.1717, 0.6985], ["N", 0.5628, 0.5225, 0.9307], ["N", 0.8705, 0.5714, 0.0584], ["La", 0.5051, 0.5098, 0.1124], ["La", 0.6462, 0.1929, 0.5309], ["La", 0.1423, 0.2158, 0.8925], ["N", 0.9859, 0.4382, 0.2624], ["La", 0.3793, 0.9678, 0.9136], ["La", 0.92, 0.7711, 0.051], ["O", 0.1442, 0.6257, 0.8561], ["La", 0.2527, 0.7323, 0.1037], ["N", 0.6047, 0.5867, 0.6316], ["La", 0.3849, 0.2899, 0.3988], ["La", 0.1157, 0.1496, 0.3298], ["La", 0.5954, 0.823, 0.134], ["O", 0.5865, 0.3046, 0.3777], ["La", 0.7699, 0.7539, 0.6344], ["O", 0.3065, 0.2961, 0.5719], ["O", 0.5474, 0.8559, 0.9464], ["O", 0.2111, 0.9863, 0.2669], ["O", 0.0194, 0.2476, 0.4692], ["O", 0.5565, 0.3163, 0.6755], ["La", 0.0919, 0.8183, 0.3451], ["O", 0.2176, 0.6627, 0.3012], ["O", 0.8758, 0.592, 0.6277], ["O", 0.7279, 0.1582, 0.9177], ["La", 0.2127, 0.689, 0.673], ["La", 0.8441, 0.0968, 0.0759], ["La", 0.1747, 0.4707, 0.2276], ["O", 0.8222, 0.8979, 0.5174], ["La", 0.4809, 0.9071, 0.5817], ["O", 0.3052, 0.8101, 0.5097], ["N", 0.8661, 0.7441, 0.8231], ["La", 0.9779, 0.5432, 0.4693]]}, "structure_after_r2scan": {"lattice_angstrom": [[12.609, -0.232, 0.352], [-0.232, 11.557, -0.295], [0.352, -0.295, 12.418]], "sites_fractional": [["N", 0.2469, 0.3184, 0.2714], ["La", 0.7509, 0.5846, 0.9229], ["O", 0.0112, 0.9528, 0.9936], ["O", 0.7815, 0.2081, 0.6195], ["O", 0.4636, 0.1885, 0.8541], ["O", 0.9493, 0.1851, 0.9563], ["O", 0.5987, 0.0027, 0.2145], ["La", 0.8433, 0.6025, 0.2435], ["La", 0.7101, 0.8878, 0.3418], ["La", 0.1583, 0.985, 0.111], ["N", 0.1046, 0.7924, 0.1586], ["N", 0.837, 0.4116, 0.8078], ["La", 0.5117, 0.7144, 0.835], ["La", 0.8719, 0.2849, 0.3416], ["La", 0.7459, 0.4261, 0.6424], ["N", 0.3278, 0.0103, 0.7191], ["O", 0.2403, 0.3228, 0.7756], ["La", 0.9622, 0.917, 0.8139], ["O", 0.0879, 0.84, 0.6952], ["La", 0.4606, 0.4978, 0.6414], ["La", 0.2456, 0.4933, 0.8973], ["O", 0.7723, 0.0804, 0.3968], ["O", 0.2962, 0.8803, 0.0157], ["N", 0.6507, 0.605, 0.2627], ["O", 0.4276, 0.1711, 0.2207], ["La", 0.5895, 0.3223, 0.8927], ["N", 0.532, 0.348, 0.0686], ["O", 0.0551, 0.9951, 0.463], ["La", 0.6418, 0.0188, 0.7929], ["O", 0.2583, 0.1257, 0.9995], ["La", 0.391, 0.6872, 0.3852], ["La", 0.8628, 0.2101, 0.7942], ["La", 0.3445, 0.2801, 0.1009], ["N", 0.8049, 0.8553, 0.1535], ["O", 0.4477, 0.1024, 0.4624], ["N", 0.3572, 0.6114, 0.7715], ["La", 0.6139, 0.2106, 0.1782], ["O", 0.0187, 0.1057, 0.2151], ["La", 0.1177, 0.3117, 0.623], ["O", 0.3145, 0.5131, 0.0795], ["O", 0.5245, 0.8564, 0.4109], ["La", 0.4254, 0.9861, 0.2989], ["O", 0.8047, 0.2385, 0.1651], ["N", 0.4332, 0.5056, 0.4525], ["La", 0.8806, 0.0377, 0.5409], ["O", 0.5573, 0.0755, 0.6482], ["La", 0.9694, 0.575, 0.7821], ["O", 0.1225, 0.3698, 0.0108], ["O", 0.0979, 0.5269, 0.6284], ["O", 0.4395, 0.768, 0.2002], ["O", 0.5838, 0.8406, 0.7024], ["La", 0.9309, 0.3715, 0.0602], ["La", 0.1697, 0.9974, 0.6112], ["N", 0.0502, 0.1343, 0.7152], ["O", 0.9652, 0.6826, 0.3723], ["O", 0.8169, 0.9776, 0.7248], ["N", 0.8012, 0.4416, 0.4457], ["La", 0.6258, 0.4947, 0.4059], ["La", 0.3919, 0.1934, 0.6801], ["N", 0.5828, 0.6474, 0.9932], ["N", 0.8742, 0.5665, 0.0507], ["La", 0.5166, 0.5482, 0.1366], ["La", 0.6283, 0.178, 0.5029], ["La", 0.1281, 0.1957, 0.8934], ["N", 0.9677, 0.4328, 0.2424], ["La", 0.3808, 0.0038, 0.9028], ["La", 0.9554, 0.7601, 0.0514], ["O", 0.1285, 0.6258, 0.8622], ["La", 0.2822, 0.7219, 0.1148], ["N", 0.6231, 0.5817, 0.7117], ["La", 0.3856, 0.2958, 0.3911], ["La", 0.1317, 0.1574, 0.3557], ["La", 0.616, 0.8355, 0.092], ["O", 0.5889, 0.2998, 0.3498], ["La", 0.7581, 0.7528, 0.6599], ["O", 0.246, 0.2136, 0.5281], ["O", 0.552, 0.9138, 0.935], ["O", 0.233, 0.9818, 0.2865], ["O", 0.0186, 0.2853, 0.4634], ["O", 0.5516, 0.3261, 0.6248], ["La", 0.106, 0.8119, 0.3453], ["O", 0.2314, 0.656, 0.3004], ["O", 0.8707, 0.5932, 0.6278], ["O", 0.7014, 0.1787, 0.9044], ["La", 0.2133, 0.6912, 0.6842], ["La", 0.8805, 0.0584, 0.1105], ["La", 0.1544, 0.4712, 0.2158], ["O", 0.7869, 0.8625, 0.5037], ["La", 0.4611, 0.9119, 0.5852], ["O", 0.3005, 0.7927, 0.5311], ["N", 0.8592, 0.7404, 0.8403], ["La", 0.973, 0.5298, 0.4771]]}, "run_times": ["r²SCAN and HSE06 on the channel's crystal in our DFT code (4 atoms): 11 s on 16 vCPUs (Intel Xeon).", "melt, quench and vibrations of the glass with PET-MAD, 6 runs (92 atoms): 809 to 1,671 s each on 4 vCPUs (AMD EPYC, Intel Xeon).", "r²SCAN relaxation of the glass in our DFT code, 6 runs (92 atoms): 412 to 1,314 s each on 16 vCPUs (AMD EPYC).", "levels of the glass in our DFT code, once with HSE06 and twice with dielectric-dependent PBE0, 6 runs (92 atoms): 327 to 481 s each on 16 vCPUs (AMD EPYC).", "melt and quench of the insulator on the channel with PET-MAD, 10 runs (275 atoms): 1,224 to 1,689 s each on 16 vCPUs (AMD EPYC).", "r²SCAN relaxation of the stack in our DFT code, 10 runs (365 atoms): 726 to 2,485 s each on 16 vCPUs (AMD EPYC, Intel Xeon)."]}